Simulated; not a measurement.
{"property": "hyperfine couplings of a paramagnetic defect, as ESR and ENDOR would see them", "host": "wurtzite AlN", "formula": "AlN", "defect": "Li on a site of Al next to a vacancy of N", "symbol": "Li_Al–v_N", "charge": 0, "spin_S": "1/2", "method": "Every coupling is calculated by DFT, and not measured, in the plane-wave PAW program VASP 6.6.1 (a patched build), with the tensors as in Szász, Hornos, Marsman and Gali (Phys. Rev. B 88, 075202). Each is under its method's name: the screened hybrid HSE06; DD-PBE0, an unscreened hybrid with a share of 1/ε∞ = 0.236 of exact exchange (with ε∞ from r²SCAN in our DFT code); the meta-GGA r²SCAN; or the GGA PBEsol. With less exact exchange a trapped carrier tends to spread further. The cell has 160 sites, on r²SCAN's lattice from our DFT code, with the Γ point alone, a cutoff of 435 eV and the PAW files Al_GW, Li_sv_GW and N. The starting structure and the spin came from an earlier search over sites, shapes and spins, in r²SCAN and HSE06 in our DFT code. HSE06 relaxed it at that spin, aiming at forces under 0.05 eV/Å. Each method was then made self-consistent at that one structure and spin, from HSE06's orbitals. To show the one k-point's error, which is probably smaller in the hybrids, PBEsol was also run on a 2×2×2 Monkhorst–Pack mesh. The contact term includes VASP's perturbative term for the core's polarisation at N, which VASP finds with a GGA's potential in every method. It leaves out the frozen core's polarisation at Al. The calculation is scalar-relativistic, with no spin–orbit coupling, and so has no g shift and no orbital term. It has no vibrations either. Nuclear spins, moments and abundances are from EasySpin's table, after Stone (IAEA INDC(NDS)-0658 and 0650).", "lab_check": "For nuclei other than transition-metal guests' own, the method passed its check against 73 measured couplings of 45 centres: HSE06's median error in a coupling's size was 7%, with 65 within 30%. DD-PBE0's was 7%, r²SCAN's 10% and PBEsol's 19%. HSE06's median error in 16 measured quadrupole couplings' sizes was 8%, and 58 of 71 centres had the point group of their source's model. Signs weren't checked, and many of the measured values were read from abstracts or from others' tables. Another 8 measured centres have no finished calculation.", "known_error": "In tests in HSE06 on a few centres, the largest coupling of the atom with the most spin changed by up to 7% in a cell twice as large (5 centres, in SiC, AlN, Si₃N₄ and HfO₂), by up to 3% with a higher cutoff and finer grids (9 centres), and by under 1% when relaxed further (10). In the first two of those tests, weaker couplings changed by up to 11% and 6%. All of those were at the Γ point. For five more centres in smaller cells of InGaZnO₄, In₂O₃ and ZnO, three of them at a mean-value point, the higher cutoff and finer grids changed none by over 4%. In narrower gaps the spin reaches further, and the errors are larger: for Se⁺ in Si, in PBEsol, 512 sites on a mesh changed the nearest Si's coupling by about 20%, and a weaker one by over a factor of two. Each PAW file was tested on a few small radicals or free ions, against all-electron X2C in PySCF in the same functional, with the coupling's operator by our own code. Each isotope below has VASP's error in a for the worst test with s-like spin, and for the worst with pure p or d spin, whose a comes from polarisation alone, where there was such a test. Those errors are percentages of the all-electron HSE06 value, and a positive one lies on the side away from zero. With p or d spin, much of r²SCAN's and PBEsol's difference from HSE06 in a is this error in the core's treatment, so b and the atoms' spins compare the functionals more fairly. The field gradients weren't tested in that way. Quadrupole couplings of B, Zn, Ga, Ge and In may be somewhat off. Searching 61 defects again, with three times the random moves, found a lower state at 7 of their 183 stable charges (4%).", "definitions": "Couplings are for H = S·A·I, with the state's whole spin S, and include the sign of the isotope's magnetic moment. The isotropic part a is the contact term. The axial part b is half of the dipolar principal value of largest size, so an axial tensor has a + 2b along its axis and a − b across it. At g = 2, 28.0 MHz splits a line by 1 mT. Vzz is the electric field gradient's principal value of largest size, and η is |Vxx − Vyy|/|Vzz|. In the methods other than HSE06, b and Vzz are from the principal values whose axes lie nearest to HSE06's. An atom's spin is the net spin, in electrons, of all the space that is nearer to it than to any other atom, so a vacancy's is shared among its neighbours. The parts by angular momentum are those within its PAW sphere, which misses much of a diffuse orbital and can take in some of a neighbour's. Places are in Å from the defect's middle. They and the axes are in the Cartesian frame of the primitive cell below. A small v is a vacancy.", "notes": ["The quadrupole coupling of Al may be somewhat too small, through its PAW file.", "The quadrupole coupling of Li may be somewhat too large. "], "structure_in_HSE06": {"in_words": "One Li lies on a 4-fold site of Al, with 3 N at 1.94 to 1.96 Å. A 4-fold site of N is empty, 2.12 Å from the Li.", "atoms_as_element_x_y_z_spin": ["Li -0.87 0.50 0.33 0.08", "N -0.68 2.30 -0.36 0.00", "N -2.33 -0.57 -0.37 0.00", "N -0.67 0.39 2.29 0.01", "Al 2.55 0.47 0.31 0.24", "Al 0.87 -2.44 0.31 0.24", "Al 0.86 -0.50 -2.55 0.15"]}, "spin_on_all_atoms_by_element": {"HSE06": {"Al": 0.66, "Li": 0.08, "N": 0.26}, "DD-PBE0": {"Al": 0.66, "Li": 0.08, "N": 0.27}, "r²SCAN": {"Al": 0.65, "Li": 0.07, "N": 0.28}, "PBEsol": {"Al": 0.65, "Li": 0.07, "N": 0.28}, "PBEsol on the mesh": {"Al": 0.63, "Li": 0.07, "N": 0.3}}, "isotopes": {"⁷Li": {"I": "3/2", "γ/2π_MHz/T": 16.548, "Q_barn": -0.04, "natural_abundance_percent": 92.41, "tests_on_radicals": {"with s-like spin": {"all_electron_a_in_HSE06_MHz": 385, "VASP's_error_percent": {"HSE06": -5, "r²SCAN": -7, "PBEsol": -4}}}}, "²⁷Al": {"I": "5/2", "γ/2π_MHz/T": 11.103, "Q_barn": 0.1466, "natural_abundance_percent": 100.0, "tests_on_radicals": {"with s-like spin": {"all_electron_a_in_HSE06_MHz": 640, "VASP's_error_percent": {"HSE06": -1, "r²SCAN": -5, "PBEsol": 0}}, "with pure p spin": {"all_electron_a_in_HSE06_MHz": -118, "VASP's_error_percent": {"HSE06": 4, "r²SCAN": 11, "PBEsol": -4}}, "VASP's_error_in_b_in_HSE06_percent": 0}}, "¹⁴N": {"I": "1", "γ/2π_MHz/T": 3.078, "Q_barn": 0.02044, "natural_abundance_percent": 99.632, "tests_on_radicals": {"with s-like spin": {"all_electron_a_in_HSE06_MHz": 127, "VASP's_error_percent": {"HSE06": 2, "r²SCAN": 13, "PBEsol": 5}}, "with pure p spin": {"all_electron_a_in_HSE06_MHz": 26.2, "VASP's_error_percent": {"HSE06": 6, "r²SCAN": 67, "PBEsol": 22}}, "VASP's_error_in_b_in_HSE06_percent": 3}}}, "about_the_shells": "No symmetry was imposed on the runs. The approximate point group has those of the crystal's operations that keep the nearby atoms within 0.07 Å (0.2 Å in a flexible network, if its bonds match), and the main spins and their couplings within 15%, in HSE06 or on a mesh if one was run. Spins and tensors are averaged over it, since the supercell and its k-point often have less symmetry than the defect. Where they split like nuclei by more than that, the group found is too low. A shell is the nuclei of one element that lie about as far from the defect's middle and whose principal values match within about 5% of the largest, by symmetry or by chance. Its values are their mean, and its place, neighbours and axis are those of one of them. Only the defect's own atoms, those with the most spin and the most strongly coupled are given, and none that lies nearly as close to the defect's image in the next cell. The values are for one frozen structure, whose spin can be gathered on fewer atoms than ESR finds. A real centre that hops or tunnels between like distortions shows their average, and one on another of the host's sites may differ.", "approximate_point_group": "Cs", "shells": [{"nucleus": "⁷Li", "count": 1, "role": "the defect's own", "place_Å": "-0.87 0.50 0.33", "from_the_nearest_atom_with_the_most_spin_Å": 3.42, "neighbours": "3 N at 1.94 to 1.96 Å", "spin_on_each_atom": {"HSE06": 0.076, "DD-PBE0": 0.076, "r²SCAN": 0.069, "PBEsol": 0.074, "PBEsol on the mesh": 0.072}, "spin_in_its_sphere_in_HSE06": {"p": 0.002}, "isotropic_a_MHz": {"HSE06": 0.03, "DD-PBE0": 0.0, "PBEsol": 0.38, "PBEsol on the mesh": -0.42}, "axial_b_MHz": {"HSE06": 1.54, "DD-PBE0": 1.53, "r²SCAN": 1.46, "PBEsol": 1.46, "PBEsol on the mesh": 1.44}, "principal_values_in_HSE06_MHz": [3.1, -1.54, -1.48], "axis_of_b_in_HSE06": "0.83 -0.48 -0.30", "quadrupole_coupling_eQVzz/h_MHz": {"HSE06": -0.41, "DD-PBE0": -0.41, "r²SCAN": -0.43, "PBEsol": -0.4, "PBEsol on the mesh": -0.4}, "η_in_HSE06": 0.11}, {"nucleus": "²⁷Al", "count": 2, "role": "the one with the most spin in HSE06", "place_Å": "2.55 0.47 0.31", "neighbours": "3 N at 1.84 to 1.85 Å", "spin_on_each_atom": {"HSE06": 0.238, "DD-PBE0": 0.237, "r²SCAN": 0.234, "PBEsol": 0.226, "PBEsol on the mesh": 0.224}, "spin_in_its_sphere_in_HSE06": {"s": 0.01, "p": 0.035, "d": 0.008}, "isotropic_a_MHz": {"HSE06": 88.7, "DD-PBE0": 87.9, "r²SCAN": 104, "PBEsol": 99.3, "PBEsol on the mesh": 95.0}, "axial_b_MHz": {"HSE06": 15.5, "DD-PBE0": 15.5, "r²SCAN": 15.4, "PBEsol": 15.0, "PBEsol on the mesh": 15.0}, "principal_values_in_HSE06_MHz": [120, 73.4, 72.9], "axis_of_b_in_HSE06": "0.79 0.51 0.35", "quadrupole_coupling_eQVzz/h_MHz": {"HSE06": 21.4, "DD-PBE0": 21.4, "r²SCAN": 20.1, "PBEsol": 20.4, "PBEsol on the mesh": 20.3}, "η_in_HSE06": 0.1}, {"nucleus": "²⁷Al", "count": 1, "place_Å": "0.86 -0.50 -2.55", "from_the_nearest_atom_with_the_most_spin_Å": 3.45, "neighbours": "3 N at 1.82 to 1.84 Å", "spin_on_each_atom": {"HSE06": 0.145, "DD-PBE0": 0.145, "r²SCAN": 0.141, "PBEsol": 0.142, "PBEsol on the mesh": 0.142}, "spin_in_its_sphere_in_HSE06": {"s": 0.001, "p": 0.016, "d": 0.006}, "isotropic_a_MHz": {"HSE06": 8.72, "DD-PBE0": 8.41, "r²SCAN": 16.4, "PBEsol": 19.6, "PBEsol on the mesh": 18.9}, "axial_b_MHz": {"HSE06": 7.85, "DD-PBE0": 7.83, "r²SCAN": 7.83, "PBEsol": 7.98, "PBEsol on the mesh": 8.16}, "principal_values_in_HSE06_MHz": [24.4, 0.92, 0.82], "axis_of_b_in_HSE06": "0.02 -0.01 1.00", "quadrupole_coupling_eQVzz/h_MHz": {"HSE06": 27.2, "DD-PBE0": 27.2, "r²SCAN": 25.8, "PBEsol": 25.9, "PBEsol on the mesh": 25.8}, "η_in_HSE06": 0.09}, {"nucleus": "²⁷Al", "count": 2, "caution": "Some of these results are doubtful; see the notes after them.", "place_Å": "5.55 0.40 0.26", "from_the_nearest_atom_with_the_most_spin_Å": 3.0, "neighbours": "4 N at 1.86 to 1.91 Å", "spin_on_each_atom": {"HSE06": 0.004, "DD-PBE0": 0.004, "r²SCAN": 0.005, "PBEsol": 0.005, "PBEsol on the mesh": 0.004}, "spin_in_its_sphere_in_HSE06": {"s": 0.001, "p": 0.002, "d": 0.001}, "isotropic_a_MHz": {"HSE06": 10.8, "DD-PBE0": 10.9, "r²SCAN": 11.7, "PBEsol": 12.4, "PBEsol on the mesh": 7.55}, "axial_b_MHz": {"HSE06": 0.81, "DD-PBE0": 0.82, "r²SCAN": 0.88, "PBEsol": 0.81, "PBEsol on the mesh": 0.85}, "principal_values_in_HSE06_MHz": [12.4, 10.0, 9.92], "axis_of_b_in_HSE06": "0.71 0.57 0.41", "quadrupole_coupling_eQVzz/h_MHz": {"HSE06": -3.31, "DD-PBE0": -3.31, "r²SCAN": -3.23, "PBEsol": -3.23, "PBEsol on the mesh": -3.15}, "η_in_HSE06": 0.82, "notes_on_the_results": {"caution": ["Between the one k-point and the mesh, PBEsol differs by over a third in this shell's largest hyperfine coupling, so every method is rough there."]}}, {"nucleus": "¹⁴N", "count": 2, "place_Å": "2.43 -3.19 -0.34", "from_the_nearest_atom_with_the_most_spin_Å": 1.85, "neighbours": "4 Al at 1.85 to 1.91 Å", "spin_on_each_atom": {"HSE06": 0.031, "DD-PBE0": 0.032, "r²SCAN": 0.032, "PBEsol": 0.032, "PBEsol on the mesh": 0.033}, "spin_in_its_sphere_in_HSE06": {"s": 0.002, "p": 0.019}, "isotropic_a_MHz": {"HSE06": 6.37, "DD-PBE0": 6.32, "r²SCAN": 7.2, "PBEsol": 5.56, "PBEsol on the mesh": 4.38}, "core's_part_of_a_in_HSE06_MHz": -1.36, "axial_b_MHz": {"HSE06": 1.57, "DD-PBE0": 1.58, "r²SCAN": 1.7, "PBEsol": 1.51, "PBEsol on the mesh": 1.65}, "principal_values_in_HSE06_MHz": [9.51, 4.81, 4.78], "axis_of_b_in_HSE06": "-0.43 0.90 0.04", "quadrupole_coupling_eQVzz/h_MHz": {"HSE06": 0.33, "DD-PBE0": 0.33, "r²SCAN": 0.34, "PBEsol": 0.32, "PBEsol on the mesh": 0.3}, "η_in_HSE06": 0.5}, {"nucleus": "¹⁴N", "count": 2, "place_Å": "2.42 0.39 2.15", "from_the_nearest_atom_with_the_most_spin_Å": 1.85, "neighbours": "4 Al at 1.85 to 1.91 Å", "spin_on_each_atom": {"HSE06": 0.027, "DD-PBE0": 0.028, "r²SCAN": 0.029, "PBEsol": 0.028, "PBEsol on the mesh": 0.028}, "spin_in_its_sphere_in_HSE06": {"s": 0.002, "p": 0.018}, "isotropic_a_MHz": {"HSE06": 5.54, "DD-PBE0": 5.48, "r²SCAN": 6.25, "PBEsol": 4.88, "PBEsol on the mesh": 3.98}, "core's_part_of_a_in_HSE06_MHz": -1.28, "axial_b_MHz": {"HSE06": 1.49, "DD-PBE0": 1.49, "r²SCAN": 1.61, "PBEsol": 1.43, "PBEsol on the mesh": 1.46}, "principal_values_in_HSE06_MHz": [8.51, 4.09, 4.02], "axis_of_b_in_HSE06": "0.48 0.33 0.81", "quadrupole_coupling_eQVzz/h_MHz": {"HSE06": 0.47, "DD-PBE0": 0.47, "r²SCAN": 0.48, "PBEsol": 0.45, "PBEsol on the mesh": 0.42}, "η_in_HSE06": 0.2}, {"nucleus": "¹⁴N", "count": 2, "place_Å": "0.87 -2.31 -2.83", "from_the_nearest_atom_with_the_most_spin_Å": 3.14, "neighbours": "4 Al at 1.84 to 1.93 Å", "spin_on_each_atom": {"HSE06": 0.027, "DD-PBE0": 0.027, "r²SCAN": 0.029, "PBEsol": 0.028, "PBEsol on the mesh": 0.027}, "spin_in_its_sphere_in_HSE06": {"s": 0.002, "p": 0.017}, "isotropic_a_MHz": {"HSE06": 5.13, "DD-PBE0": 5.09, "r²SCAN": 5.99, "PBEsol": 4.68, "PBEsol on the mesh": 3.98}, "core's_part_of_a_in_HSE06_MHz": -1.2, "axial_b_MHz": {"HSE06": 1.38, "DD-PBE0": 1.39, "r²SCAN": 1.55, "PBEsol": 1.35, "PBEsol on the mesh": 1.37}, "principal_values_in_HSE06_MHz": [7.89, 3.77, 3.73], "axis_of_b_in_HSE06": "0.04 0.58 0.81", "quadrupole_coupling_eQVzz/h_MHz": {"HSE06": 0.4, "DD-PBE0": 0.4, "r²SCAN": 0.42, "PBEsol": 0.39, "PBEsol on the mesh": 0.36}, "η_in_HSE06": 0.56}, {"nucleus": "²⁷Al", "count": 2, "place_Å": "3.98 3.10 0.25", "from_the_nearest_atom_with_the_most_spin_Å": 3.0, "neighbours": "4 N at 1.88 to 1.91 Å", "spin_on_each_atom": {"HSE06": 0.003, "DD-PBE0": 0.003, "r²SCAN": 0.003, "PBEsol": 0.003, "PBEsol on the mesh": 0.003}, "spin_in_its_sphere_in_HSE06": {"s": 0.001, "p": 0.001}, "isotropic_a_MHz": {"PBEsol": 7.75, "PBEsol on the mesh": 4.93}, "axial_b_MHz": {"HSE06": 0.49, "DD-PBE0": 0.49, "r²SCAN": 0.53, "PBEsol": 0.49, "PBEsol on the mesh": 0.52}, "principal_values_in_HSE06_MHz": [7.57, 6.15, 6.06], "axis_of_b_in_HSE06": "0.84 0.40 0.36", "quadrupole_coupling_eQVzz/h_MHz": {"HSE06": -2.51, "DD-PBE0": -2.51, "r²SCAN": -2.45, "PBEsol": -2.44, "PBEsol on the mesh": -2.38}, "η_in_HSE06": 0.78}], "agreement_between_methods": {"about": "Each is against HSE06. The overlap is 1 − Σ|s − s′|/Σ(|s| + |s′|) over all atoms, and is 1 where their spins are the same. The counts and the mean are over the shells above that have a principal value of 5 MHz or more in HSE06, and the mean is of the changes' sizes, in the principal value whose axis lies nearest to that of HSE06's largest. DD-PBE0 has nearly HSE06's share of exact exchange in this host, so their agreement is little test.", "DD-PBE0": {"overlap_of_the_atoms'_spins": 1.0, "shells_with_the_same_sign_of_a": "7 of 7", "same_strongest_shell": true, "mean_change_in_the_largest_principal_value_percent": 1}, "r²SCAN": {"overlap_of_the_atoms'_spins": 0.97, "shells_with_the_same_sign_of_a": "7 of 7", "same_strongest_shell": true, "mean_change_in_the_largest_principal_value_percent": 14}, "PBEsol": {"overlap_of_the_atoms'_spins": 0.97, "shells_with_the_same_sign_of_a": "7 of 7", "same_strongest_shell": true, "mean_change_in_the_largest_principal_value_percent": 15}}, "host_crystal": {"space_group": "P6_3mc", "primitive_cell_Å": ["3.1071 0.0000 0.0000", "-1.5536 2.6908 0.0000", "0.0000 0.0000 4.9789"], "supercell_matrix": [[-4, 0, 0], [1, -2, 2], [2, 5, 0]], "nearest_image_Å": 12.4}, "run_times": ["a rough start in PBEsol or PBEsol+U, an HSE06 relaxation, and the couplings in HSE06 and then in the three other methods, and in PBEsol on a mesh, in VASP (159 atoms): 4,471 s on 16 vCPUs (AMD EPYC)."]}